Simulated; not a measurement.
{"formula": "TiV2W5", "space_group": "I4/mmm", "property": "optical response and colour of a metal", "method": {"name": "r²SCAN", "program": "dft", "known_error": "In our tests on 21 metals, its reflectance near 633 nm missed the measured one by 4 percentage points in the median, but by 19 to 28 in copper, TiN and AuAl₂, and in an earlier test by 38 in VN."}, "notes": ["The spectrum is that of independent particles, without local fields or spin–orbit coupling. The free electrons' damping isn't calculated, but taken as 0.1 eV. The transitions between bands are smeared by 0.1 eV, and their lifetimes, which would smooth peaks and dips, are left out.", "A reflectance is a flat surface's at normal incidence, and the colour is that of its mirror reflection in daylight. They and ε are means over polarisations. The film is free-standing and has that mean ε, and the sunlight is AM1.5G. The sphere is far smaller than the wavelength, and a value for a range is a mean over photon energy.", "The lowest plasmon is taken as the first energy at which ε₁ rises through zero with an ε₂ under 2, or under 5 if that zero is sharp."], "structure": {"cell": {"a": 6.228, "c": 6.243}, "sites": [["Ti", "2a", 0, 0, 0], ["V", "4c", 0, 0.5, 0], ["W", "2b", 0, 0, 0.5], ["W", "8f", 0.25, 0.25, 0.25]], "relaxed_in": "r²SCAN", "starting_structure": "a calculated one from the Alexandria database"}, "values": {"unscreened_plasma_energy_of_free_electrons_eV": 7.05, "polarisation_of_plasmon_and_onset": "none, as they are those of the mean ε", "lowest_plasmon_eV": null, "interband_onset_eV": null, "reflectance_percent": {"450 nm": 55, "550 nm": 56, "633 nm": 58, "650 nm": 58}, "permittivity_at_633_nm": {"ε1": -1.2, "ε2": 25}, "interband_ε2": {"0.5 eV": 52, "0.75 eV": 29, "1 eV": 24, "1.25 eV": 24, "1.5 eV": 25, "2 eV": 24, "3 eV": 19, "5 eV": 23}, "plasmonic_quality_−ε1/ε2_at_633_nm": 0.05, "colour_CIELAB": {"L*": 80, "a*": 1, "b*": 2, "C*": 2}, "sunlight_absorbed_by_an_opaque_piece_percent": 35, "daylight_through_a_10_nm_film_percent": 18, "width_of_hyperbolic_range_eV": 0.0, "absorption_of_a_small_sphere_in_water_um2_per_um3": {"400 to 700 nm": 12, "700 to 1350 nm": 4.7}, "mean_interband_ε2_from_800_to_2500_nm": 28}, "ground_state": {"method": "r²SCAN", "program": "dft", "energy_above_hull_meV_per_atom": 55, "magnetic_order": "none"}, "notes_on_the_results": {"notes": ["The free electrons' plasma energy is 7.05 eV (7.0 across c and 7.1 along c). The mean ε₁ first rises through zero at 2.25 eV, but with an ε₂ of 23 that is too damped to count as a plasmon. The mean ε has no plasmon up to 24 eV.", "Up to 8 eV, the mean ε₂ of the transitions between bands has a local peak of 23 at 4.7 eV. It is already over 1 at 0.3 eV, the lowest energy that is looked at, so no onset is given.", "The absorption of a small sphere of it in water has no strong, clear peak between 0.5 and 5 eV, but rises to 24 μm² per μm³ by 5 eV. The sphere's plasmon needs ε₁ near −3.5 and a small ε₂.", "From 2.69 eV to 3.23 eV, ε₁ is negative for one polarisation and positive for another, and that is the widest of several such stretches. But to count as hyperbolic it has to be larger in size than ε₂ in both, and no such range is 0.05 eV wide. Within that stretch it comes nearest at 2.96 eV, where ε is −1.0 + 19i across c and 0.73 + 19i along c."]}, "run_times": {"this_property": ["r²SCAN single point with independent-particle optics (8 atoms, 8×8×8 k-mesh, 134 bands, k·p interpolation between the k-points): 1.7 min on 4 vCPUs (AMD EPYC)."]}}